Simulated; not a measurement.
{"formula": "CrPo2", "space_group": "Pnnm", "property": "plasma frequency and Fermi velocity", "method": {"name": "r²SCAN+rVV10", "program": "The DFT code and BoltzTraP2 26.3.1", "known_error": "In our tests on 28 metals, its plasma frequencies missed the measured ones by 13% in the median and were mostly too high, most of all in the magnets Fe and FeSn, at 1.7 and 2.6 times the measured."}, "notes": ["BoltzTraP2 interpolated the bands from 297 irreducible k-points. The sums over the Fermi surface are at 300 K, without spin–orbit coupling. The plasma frequency is Drude's, unscreened. All electrons are taken to have one mean free path λ, which isn't calculated. Correlations that make electrons heavier are left out.", "These are the figures of the magnetic order that is given, and can change much with that order.", "The remaining notes are on the crystal's structure and ground state.", "Nearly all the compounds of Po from which the hull is built are copies of like elements' compounds, so a missing competing phase is likelier than usual.", "r²SCAN puts the magnetic metals Cr, Fe and Co too low in energy beside many of their compounds, so one that has been made can seem unstable, most of all where that element is among its competing phases.", "r²SCAN+rVV10 can give a metal moments that are too large, or that the real one lacks, and can choose the wrong order.", "r²SCAN's large moments on Cr made several metals' volumes over 5% too large in our tests."], "caution": "The crystal's structure or ground state is in some doubt; see the notes after the results.", "structure": {"cell": {"a": 5.821, "b": 6.967, "c": 4.27}, "sites": [["Cr", "2a", 0, 0, 0], ["Po", "4g", 0.2189, 0.3635, 0]], "relaxed_in": "r²SCAN+rVV10", "starting_structure": "a guess, made by putting other elements into another crystal's structure, with its cell estimated from like compounds, by learned potentials and a fit to DFT's volumes"}, "values": {"plasma_frequency_eV": 2.49, "rms_fermi_velocity_1e5_m_per_s": 3.5, "resistivity_times_mean_free_path_1e-16_ohm_m2": 30.3, "lowest_plasma_frequency_eV": 2.36, "highest_plasma_frequency_eV": 2.55, "resistivity_times_mean_free_path_along_best_axis_1e-16_ohm_m2": 27.6, "resistivity_times_mean_free_path_along_worst_axis_1e-16_ohm_m2": 33.4}, "ground_state": {"method": "r²SCAN+rVV10", "program": "dft", "energy_above_hull_meV_per_atom": 57, "magnetic_order": "antiferromagnetic"}, "notes_on_the_results": {"notes": ["The plasma frequency is 2.55 eV along c, 2.55 along a and 2.36 along b, with a root mean square of 2.49. On their own k-mesh, these sums have 0.56 states per eV and atom at the Fermi level.", "The resistivity times λ is 27.6 × 10⁻¹⁶ Ω m² along c, 30.6 along a and 33.4 along b, with a harmonic mean of 30.3.", "The remaining notes are on the crystal's structure and ground state.", "Another structure of this formula, one built by analogy with a form of CrTe₂, in space group P-3m1, lies 49 meV per atom below the crystal.", "In its magnetic order, a distortion shifts atoms by up to 0.02 Å, which is averaged out in the structure that is given."]}, "run_times": {"this_property": ["r²SCAN+rVV10 single point with band energies, 5 runs (12 atoms, 240 k-points, spin-polarised): from 1.9 min (bands at 48 k-points) to 8.1 min (bands at 320 k-points) on 16 vCPUs (Intel Xeon), summing to 27 min.", "BoltzTraP2, band interpolation and Boltzmann transport, 3 runs (12 atoms): from 2 s (10 bands, 48 irreducible k-points) to 3 s (12 bands, 297 irreducible k-points) on 4 vCPUs (AMD EPYC), summing to 7 s.", "Together these used 7.2 vCPU-hours."]}}